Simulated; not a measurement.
{"material": "amorphous Si₉₅C₅ at 2.349 g/cm³", "nominal_atomic_percent": {"C": 5.0, "Si": 95.0}, "how_its_cells_were_made": "Learned potentials (NEPs) cooled 6 melts of about 100 atoms (starting temperature 2100 to 2300 K) at 4.8 to 300 K/ps, at the stated density. Of several coolings of each, the amorphous one of lowest energy was annealed by the learned potential PET-MAD. The amorphous ones were 5 from NEP89 and 1 from the NEP fitted to PBEsol. VASP, in r²SCAN+rVV10 without spin, then relaxed each glass's atoms at 0 K. Springs hindered gas molecules from forming while it was hot. The density is an input. So fast a quench leaves far more dangling bonds than a real film has, and the composition may really crystallise or unmix.", "cell": "Number 5 of 6. One cell's values scatter about the glass's.", "atoms_in_the_cell": {"C": 5, "Si": 95}, "structure": {"method": "A learned potential's quench, last relaxed in r²SCAN+rVV10 by our DFT code.", "cubic_cell_side_angstrom": 12.447, "positions_angstrom": {"C": [[8.43, 4.51, 0.48], [6.97, 4.19, 0.63], [4.86, 1.84, 0.09], [6.13, 3.41, 10.16], [8.07, 1.72, 12.0]], "Si": [[9.56, 6.51, 3.66], [11.76, 9.53, 12.08], [9.53, 7.23, 10.72], [0.75, 6.62, 9.89], [1.51, 0.37, 8.28], [1.06, 7.52, 6.24], [11.89, 1.1, 4.41], [12.33, 8.97, 4.71], [7.82, 0.95, 8.48], [3.25, 9.23, 1.43], [5.15, 10.16, 0.33], [1.48, 10.1, 0.16], [6.73, 5.6, 5.83], [5.27, 10.51, 5.03], [3.91, 3.87, 2.73], [6.83, 8.79, 11.73], [7.67, 11.06, 8.53], [5.01, 0.9, 1.78], [2.86, 7.5, 10.22], [6.49, 11.56, 1.61], [8.26, 10.63, 10.81], [6.8, 3.85, 4.11], [0.27, 1.12, 11.62], [8.94, 1.31, 6.36], [10.96, 0.43, 10.16], [8.1, 12.32, 0.05], [10.22, 2.76, 4.87], [4.85, 7.66, 0.79], [2.19, 1.45, 10.24], [9.04, 1.85, 10.32], [2.54, 1.61, 6.55], [3.89, 7.32, 4.11], [6.33, 8.03, 9.59], [0.49, 4.24, 3.95], [7.51, 7.32, 4.39], [4.81, 2.04, 6.93], [10.58, 10.53, 10.31], [10.19, 9.46, 1.31], [2.51, 5.6, 6.11], [5.44, 0.46, 5.37], [8.66, 9.5, 7.05], [2.48, 5.42, 3.79], [5.67, 1.82, 9.14], [4.52, 9.25, 6.85], [9.2, 4.96, 11.12], [11.75, 3.43, 8.13], [4.65, 6.72, 6.49], [5.99, 4.77, 2.09], [11.55, 0.5, 2.16], [8.54, 2.47, 3.26], [7.44, 9.56, 4.99], [1.77, 0.64, 4.49], [4.65, 4.61, 10.12], [9.64, 11.66, 1.76], [9.04, 2.75, 0.87], [1.66, 10.61, 4.74], [10.82, 12.38, 6.17], [10.91, 5.02, 4.88], [11.18, 8.02, 2.86], [5.13, 2.18, 3.81], [1.02, 12.21, 0.96], [2.04, 4.56, 0.27], [8.04, 11.18, 3.39], [1.61, 3.69, 7.32], [1.31, 10.5, 8.64], [4.51, 10.98, 10.67], [11.62, 9.5, 8.46], [2.51, 9.84, 10.52], [3.52, 9.62, 3.71], [3.76, 6.04, 11.89], [11.53, 6.35, 1.13], [2.59, 3.59, 9.44], [4.62, 6.61, 8.91], [8.65, 7.95, 0.35], [7.62, 0.69, 4.55], [0.14, 4.34, 1.64], [0.89, 4.5, 10.72], [6.42, 2.79, 11.99], [10.84, 10.04, 6.34], [11.99, 7.15, 7.99], [2.65, 0.84, 2.22], [11.45, 2.48, 0.7], [11.74, 1.04, 8.03], [11.13, 3.67, 10.5], [9.22, 5.95, 1.41], [8.4, 7.58, 8.6], [2.23, 9.51, 6.77], [5.84, 6.99, 2.78], [10.63, 5.29, 7.18], [7.85, 3.94, 9.54], [8.28, 5.38, 7.66], [4.35, 0.85, 10.94], [3.25, 2.68, 0.83], [5.58, 10.09, 8.77], [11.73, 7.36, 11.47]]}}, "density": {"method": "It's an input.", "g_per_cm3": 2.35}, "pressure": {"method": "The static pressure at that density, in r²SCAN+rVV10 by our DFT code.", "known_error": "It was within 1.5 GPa of VASP's in 19 films. It depends on the quench, and isn't a prediction of a deposited film's stress.", "gpa": -0.6}, "thermal_conductivity": {"method": "Calculated by the harmonic theory of Allen and Feldman, in r²SCAN+rVV10 without spin, by our plane-wave PAW DFT code. That relaxed the cell's atoms again at its volume, to 0.003 eV/Å, and found its force constants by perturbation theory, at 500 eV and the k-point (¼, ¼, ¼). They were interpolated to 4×4×4 wavevectors. The long-ranged forces of the Born charges are left out in this cell, where the filled and empty levels at that k-point, which may be a defect's, lie within 0.5 eV, and the levels there are smeared by 0.05 eV. A mode's diffusivity sums its couplings to the others by the heat flux, and we gave that sum's delta function a Gaussian's standard deviation of 1.1 meV, which is four spacings of the lower half of the modes. The modes have Bose–Einstein statistics, and the structure is frozen at every temperature. Anharmonicity, the long free paths of sound waves, any electrons' heat and a film's interfaces are left out.", "known_error": "It failed its check, and can read far too low. For 17 films of silicon nitride, silicon and carbon at room temperature, it gave a median 0.7 of the measured value, and 0.4 to 1.0 for eight in ten. It told them apart no better than one constant does. Hydrogenated silicon came out at a third of the measured value, and a bulk diamond-like carbon at under a tenth. Three carbon films read 0.8 to 1.5 at room temperature, and 0.4 to 0.9 at 100 K.", "cautions": ["Some of these results are doubtful; see the notes after them."], "at_300_k_w_per_m_k": 0.774, "along_x_y_and_z_at_300_k_w_per_m_k": [0.769, 0.768, 0.786], "by_temperature_w_per_m_k": {"100 K": 0.454, "150 K": 0.605, "200 K": 0.691, "250 K": 0.742, "300 K": 0.774, "400 K": 0.81, "500 K": 0.828, "600 K": 0.838}, "notes_on_the_results": {"cautions": ["In this cell, halving or doubling the Gaussian changes the value at 300 K by 10%.", "In this cell, halving or doubling the Gaussian changes the value at 100 K by 16%."]}}, "run_times": ["r²SCAN+rVV10 relaxation, perturbation theory and Allen–Feldman sums in our DFT code (100 atoms): 1,432 s on 16 vCPUs (AMD EPYC)."]}